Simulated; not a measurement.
{"formula": "YbMo2Al4", "space_group": "I4/mmm", "property": "electric field gradients and quadrupole couplings", "method": {"name": "r²SCAN", "program": "dft", "known_error": "In our tests on 74 crystals, none a known magnet or with a U, 83 quadrupole couplings lay typically 10% from the measured ones, but small ones can be far off, and in four salts with nearly degenerate d orbitals Fe's Mössbauer splittings were mostly 1.6 to 3 times too large."}, "notes": ["The gradients are for atoms at rest. Vzz is the tensor's principal value of largest size. A coupling is the size of eQVzz/h, for the isotope's tabulated quadrupole moment Q (Stone, IAEA, INDC(NDS)-0833, 2021).", "Spin–orbit coupling is left out, which can move the gradients at and beside Yb. In our tests it moved some heavy elements' by next to nothing, and Bi's in Bi₂Se₃ by over half.", "The gradients are those of the magnetic state, whose order, uneven filling of the orbitals or slight distortion can give a site a gradient or an asymmetry that the structure's symmetry forbids. Where it makes a site's atoms differ, the largest is given. An NQR line leaves out the hyperfine field of that order, which would split it.", "The remaining notes are on the crystal's structure and ground state.", "r²SCAN binds trivalent Yb too weakly, by about 0.6 eV for each Yb atom beyond its usual error, and divalent YbCl₂ by 0.4, in our tests against measurement. It also puts Yb's filled 4f levels too high, which narrows the gap of a compound of divalent Yb or closes it."], "caution": "Some of these results are doubtful; see the notes after them.", "values": {"sites": {"Yb": {"Vzz_1e21_V_per_m2": null}, "Mo": {"Vzz_1e21_V_per_m2": -10.7, "asymmetry": 0.0, "isotope": "95Mo", "quadrupole_coupling_size_MHz": 5.7, "highest_NQR_line_MHz": 1.71}, "Al": {"Vzz_1e21_V_per_m2": -3.08, "asymmetry": 0.35, "Vzz_axis": "at right angles to c", "isotope": "27Al", "quadrupole_coupling_size_MHz": 10.9, "highest_NQR_line_MHz": 3.2}}}, "structure": {"cell": {"a": 6.71, "c": 5.309}, "sites": [["Yb", "2a", 0, 0, 0], ["Mo", "4d", 0, 0.5, 0.25], ["Al", "8h", 0.3051, 0.3051, 0]], "relaxed_in": "r²SCAN", "starting_structure": "a calculated one from the Materials Project"}, "ground_state": {"method": "r²SCAN", "program": "dft", "energy_above_hull_meV_per_atom": 25, "magnetic_order": "antiferromagnetic", "kind_of_order_is_decided_in_this_method": false}, "notes_on_the_results": {"notes": ["In 10²¹ V/m², Vzz comes out as +5.39 (asymmetry 0.00) at Yb. That isn't given as a value, since the f shell may be partly filled, and this calculation can't be relied on for which of its orbitals are filled.", "By Löwdin's projections, Al's p orbital along the axis of Vzz holds 0.83 electrons, and the two across it 0.70 each on average. These counts move charge from anions to cations, so they compare only between sites with like neighbours, and to about 0.03 electron. In our tests an imbalance of under 0.2 electron followed the gradient poorly.", "At Mo, a coarser mesh of k-points may change the gradient by up to a quarter, or by 0.04 × 10²¹ V/m² where it is small.", "The remaining notes are on the crystal's structure and ground state.", "The magnetic order is undecided, since the lowest states are too close to rank with confidence. DFT often gives a metal weak moments that the real one lacks, so this one's may not be real."]}, "run_times": {"this_property": ["r²SCAN single point with electric field gradients, 2 runs (14 atoms, spin-polarised): 3.5 min (384 k-points) and 4.3 min (768 k-points) on 16 vCPUs (AMD EPYC).", "r²SCAN single point (14 atoms, 360 k-points, spin-polarised): 2.7 min on 16 vCPUs (AMD EPYC).", "Together these used 2.8 vCPU-hours."]}}